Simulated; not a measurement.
{"formula": "Sc2IrGe2", "space_group": "C2/m", "property": "Bader charges", "method": {"name": "r²SCAN, with Bader's analysis of the density", "program": "our DFT code", "known_error": "In our tests on over 100 crystals, our DFT code's and VASP's mean charges of an element differed by 0.01 e in the median, and by about 0.3 e at most, in perchlorates, where our DFT code's match a calculation with all the electrons."}, "notes": ["Sites are numbered by element in the order of the structure's list, and are given only where an element's atoms differ by 0.05 e or more.", "A Bader charge is not an oxidation state: in a salt it's usually smaller, and in an alloy it also counts how the atoms share the space.", "Our own script averages the atoms' charges, and gives any maximum of the density on a bond between two like atoms of a non-metal or metalloid to those atoms.", "Electrons between the atoms, as in an electride, count as an atom's unless the density has a maximum there.", "The values leave out spin–orbit coupling."], "caution": "The crystal's structure or ground state is in some doubt; see the notes after the results.", "values": {"mean_charges_e": {"Sc": 1.59, "Ir": -1.69, "Ge": -0.74}, "charges_of_unlike_sites_e": {"Ge1": -0.27, "Ge2": -1.22}, "mean_basin_volumes_Å3": {"Sc": 11.4, "Ir": 24.7, "Ge": 21.5}}, "structure": {"cell": {"a": 9.974, "b": 4.133, "c": 9.781, "beta": 115.97}, "sites": [["Sc", "4i", 0.0056, 0, 0.3279], ["Sc", "4i", 0.1855, 0, 0.1189], ["Ir", "4i", 0.275, 0, 0.6681], ["Ge", "4i", 0.357, 0, 0.4475], ["Ge", "4i", 0.4705, 0, 0.113]], "relaxed_in": "r²SCAN", "starting_structure": "a calculated one, made by putting other elements into a structure from the Materials Project or the Crystallography Open Database and relaxing it with the learned potential PET-OMat"}, "ground_state": {"method": "r²SCAN", "program": "our DFT code", "energy_above_hull_meV_per_atom": 25, "magnetic_order": "none"}, "notes_on_the_results": {"notes": ["The remaining notes are on the crystal's structure and ground state.", "Another structure of this formula, one from OQMD in space group P4/mbm, lies 16 meV per atom below the crystal."]}, "run_times": {"this_property": ["Our DFT code, r²SCAN single point with Bader charges (10 atoms, 540 k-points): 17 s on 16 vCPUs (AMD EPYC)."]}}